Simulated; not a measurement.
{"formula": "MgPd3Ag", "space_group": "C2/c", "property": "orbital make-up of the electronic states", "method": {"name": "r²SCAN, with Löwdin's projections of the states", "program": "our DFT code", "known_error": "In our tests on 61 crystals, our DFT code and VASP agreed within 0.05 eV on a centre and 1 point on a share nine times in ten, but another choice of orbitals often changes a share by 10 to 60% of itself, and typically moves a centre by 0.1 eV, or by 0.3 for an early metal's d and 0.7 for a metal's p."}, "notes": ["Our DFT code projects the states on free atoms' orbitals, made orthogonal by Löwdin's method, and our own script averages over energy, so counts and shares are approximate.", "A shell's centre is the mean energy of the middle 80% of its filled states, over all its element's atoms, and its marks are the means around their 10% and 90% points. Its count includes its share of the bonds, so a formally empty shell has one too.", "Energies are from the Fermi level, and states are counted down to −12 eV. A shell may have gaps between its marks, so its centre is a mean and needn't be a level. Weight in a distant band can pull a mark far out, and the centre too.", "Densities of states are of both spins, and are converged to about 5%, except beside narrow peaks and in dips. Those at the Fermi level are averaged over about 0.1 eV, so beside a steep edge they take in its tail."], "caution": "Some of these results are doubtful; see the notes after them.", "values": {"filled_shells": {"Pd 4d": {"electrons_per_atom": 9.5, "centre_eV": -2.37, "lower_mark_eV": -4.4, "upper_mark_eV": -0.8}, "Ag 4d": {"electrons_per_atom": 9.8, "centre_eV": -4.69, "lower_mark_eV": -5.4, "upper_mark_eV": -2.3}}, "states_at_the_fermi_level_per_eV_per_atom": 0.32, "mean_states_per_eV_per_atom_in_ranges_from_the_fermi_level": {"−1.5 to 0 eV": 1.19, "−0.3 to 0 eV": 0.4, "0 to 0.3 eV": 0.33, "0 to 1.5 eV": 0.29}, "shares_at_the_fermi_level_percent": {"Pd 4d": 52, "Ag 4d": 4, "the rest": 44}, "states_at_the_fermi_level_per_eV_per_atom_of_its_element": {"Pd 4d": 0.28, "Ag 4d": 0.063}}, "structure": {"cell": {"a": 4.782, "b": 14.237, "c": 4.787, "beta": 106.34}, "sites": [["Mg", "4e", 0, 0.147, 0.25], ["Pd", "4e", 0, 0.55, 0.25], ["Pd", "4e", 0, 0.7489, 0.25], ["Pd", "4e", 0, 0.9482, 0.25], ["Ag", "4e", 0, 0.3509, 0.25]], "relaxed_in": "r²SCAN", "starting_structure": "a calculated one from the Alexandria database"}, "ground_state": {"method": "r²SCAN", "program": "our DFT code", "energy_above_hull_meV_per_atom": 28, "magnetic_order": "none"}, "notes_on_the_results": {"notes": ["Within 1.5 eV of the Fermi level the density of states, per eV and atom and averaged over about 0.1 eV, is highest (1.91) at −1.45 eV. Within 1.5 eV of the Fermi level it is lowest (0.25) at +1.20 eV.", "The rest of the states lies in shells that aren't named, such as most elements' outer s, or in no orbital, as between the atoms. At the Fermi level it is so large that the named shells are a poor description. Most metals' empty p shells aren't projected on, so their neighbours' counts and shares take in part of that weight."]}, "run_times": {"this_property": ["Our DFT code, r²SCAN single point with density of states (10 atoms, 8×8×8 k-mesh, 3,150-point k-mesh for the density of states): 57 s on 16 vCPUs (AMD EPYC)."]}}